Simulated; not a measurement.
{"formula": "VPdPtAu", "space_group": "P4mm", "property": "magnetocrystalline anisotropy and orbital moments", "method": {"name": "r²SCAN with spin–orbit coupling, in the projected form, by second variation, summed by tetrahedra", "program": "dft", "known_error": "On 20 ferromagnetic metals in our tests, given their measured structures and orders, it had the measured easy direction for 16 and the anisotropy constant within a factor of two for 10, but another order can reverse its sign. r²SCAN has no unique form for spins that can tilt. On 60 random magnets with small cells, in the DFT code but with smearing, older PAW data and coarser k-meshes, the spin–orbit part in its multicollinear form, which we trust less, differed from the projected form's by a median of 21%, and had the other sign for 6. In the projected form, second variation came within 10% of self-consistent runs for 56 of the 58 of those that had both."}, "notes": ["In the calculated order, spins are opposed in half of the V–V pairs at 2.78 Å and in all at 3.93 Å. The real crystal's pattern can be another.", "With so heavy an element, second variation can be a third off a self-consistent result.", "The anisotropy is for 0 K, and includes the dipolar energy. We haven't tested the orbital moments against measurements.", "The remaining notes are on the crystal's structure and ground state.", "r²SCAN can give a metal moments that are too large, or that the real one lacks, and can choose the wrong order."], "caution": "The crystal's structure or ground state is in some doubt; see the notes after the results.", "values": {"anisotropy_constant_MJ_per_m3": 0.66, "anisotropy_energy_meV_per_magnetic_atom": 0.25, "easy_axis": "a", "direction_is_clear_of_the_k_point_error": true, "orbital_moments_μB": {"spins along a": {"V": 0.043}, "spins along b": {"V": 0.038}}}, "structure": {"cell": {"a": 2.781, "c": 7.95}, "sites": [["V", "1a", 0, 0, 0], ["Pd", "1b", 0.5, 0.5, 0.2306], ["Pt", "1b", 0.5, 0.5, 0.7774], ["Au", "1a", 0, 0, 0.4992]], "relaxed_in": "r²SCAN", "starting_structure": "a calculated one from the Alexandria database"}, "ground_state": {"method": "r²SCAN", "program": "dft", "energy_above_hull_meV_per_atom": 73, "magnetic_order": "antiferromagnetic"}, "notes_on_the_results": {"notes": ["Spin–orbit coupling is added to the collinear state by second variation. In r²SCAN the spin moments within atomic spheres are V ±1.47 μB.", "The easiest direction is a. Spins along b cost 0.254 meV per magnetic atom more, and along c, the hardest, 0.257. The barrier between the first two is K = 0.66 MJ/m³, to within about 0.08 from the k-points and how they are summed. The order has less symmetry than the crystal, and this is for the domain whose spins are reversed by the shortest step along b and kept by that along a.", "In meV per magnetic atom, the energy along b less that along a is made of +0.282 from spin–orbit coupling in second variation with smearing, −0.065 from removing the smearing and +0.037 from the dipolar fields between the atoms (without a sample's shape). Half the change in each element's spin–orbit energy is V +0.076, Pd +0.036, Pt −0.111, Au +0.303. That splits what two elements cause together equally between them, and would add up to the first part if second order were exact.", "Orbital moments are means over a site's atoms, projected on orthogonalised (Löwdin) atomic orbitals, in second variation, and positive where parallel to the atom's spin.", "The dipolar part is summed over the spin density of the run without spin–orbit coupling. It leaves out each atom's field on itself, taking an atom to be all the points that lie nearest to it. With touching spheres as the atoms, it would be +0.038 meV per magnetic atom, in place of +0.037.", "In its projected form, r²SCAN sees the spin density only along the direction that is being tested, so a tilt of the spins away from that direction has no exchange field.", "The finest k-mesh has 3,328 points. The directions' energies are summed on it by tetrahedra, which have no smearing but converge more slowly with the k-mesh. The density, the spin and orbital moments and the elements' shares have a Gaussian smearing of 0.1 eV. The PAW data and the cutoff, of 627 eV, are the defaults of the DFT code.", "The remaining notes are on the crystal's structure and ground state.", "In its magnetic order, a distortion strains the crystal by up to 0.6%, which is averaged out in the structure that is given."]}, "run_times": {"this_property": ["r²SCAN single point (8 atoms, 416 k-points, spin-polarised): 71 s on 8 vCPUs (Intel Xeon).", "NumPy and SciPy, dipolar sum over the spin density: 4 s on 8 vCPUs (Intel Xeon).", "r²SCAN single point with force-theorem magnetic anisotropy, continued from the converged state, 2 runs (8 atoms, 416 k-points, spin-polarised): 2.8 min and 10 min (3,328-point k-mesh for the non-self-consistent bands) on 8 vCPUs (Intel Xeon).", "Together these used 1.9 vCPU-hours."]}}